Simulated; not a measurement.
{"formula": "Ni5RhGe2", "space_group": "Pbam", "property": "orbital make-up of the electronic states", "method": {"name": "r²SCAN, with Löwdin's projections of the states", "program": "our DFT code", "known_error": "In our tests on 61 crystals, our DFT code and VASP agreed within 0.05 eV on a centre and 1 point on a share nine times in ten, but another choice of orbitals often changes a share by 10 to 60% of itself, and typically moves a centre by 0.1 eV, or by 0.3 for an early metal's d and 0.7 for a metal's p."}, "notes": ["Our DFT code projects the states on free atoms' orbitals, made orthogonal by Löwdin's method, and our own script averages over energy, so counts and shares are approximate.", "A shell's centre is the mean energy of the middle 80% of its filled states, over all its element's atoms, and its marks are the means around their 10% and 90% points. Its count includes its share of the bonds, so a formally empty shell has one too.", "Energies are from the Fermi level, and states are counted down to −12 eV, or −17 for Ge 4s and Ge 4p. A shell may have gaps between its marks, so its centre is a mean and needn't be a level. Weight in a distant band can pull a mark far out, and the centre too.", "Densities of states are of both spins, and are converged to about 5%, except beside narrow peaks and in dips. Those at the Fermi level are averaged over about 0.1 eV, so beside a steep edge they take in its tail.", "The rest of the states lies in shells that aren't named, such as most elements' outer s, or in no orbital, as between the atoms. Most metals' empty p shells aren't projected on, so their neighbours' counts and shares take in part of that weight."], "caution": "The crystal's structure or ground state is in some doubt; see the notes after the results.", "structure": {"cell": {"a": 5.115, "b": 10.182, "c": 3.559}, "sites": [["Ni", "2a", 0, 0, 0], ["Ni", "4g", 0.0143, 0.2461, 0], ["Ni", "4h", 0.2359, 0.869, 0.5], ["Rh", "2c", 0, 0.5, 0], ["Ge", "4h", 0.2511, 0.1259, 0.5]], "relaxed_in": "r²SCAN", "starting_structure": "a calculated one from the Alexandria database"}, "values": {"filled_shells": {"Ni 3d": {"electrons_per_atom": 8.8, "centre_eV": -2.04, "lower_mark_eV": -4.1, "upper_mark_eV": -0.8}, "Rh 4d": {"electrons_per_atom": 8.4, "centre_eV": -3.07, "lower_mark_eV": -5.5, "upper_mark_eV": -0.8}, "Ge 4s": {"electrons_per_atom": 1.5, "centre_eV": -9.72, "lower_mark_eV": -11.6, "upper_mark_eV": -2.9}, "Ge 4p": {"electrons_per_atom": 2.9, "centre_eV": -4.95, "lower_mark_eV": -7.1, "upper_mark_eV": -2.2}}, "states_at_the_fermi_level_per_eV_per_atom": 0.54, "mean_states_per_eV_per_atom_in_ranges_from_the_fermi_level": {"−1.5 to 0 eV": 1.76, "−0.3 to 0 eV": 0.4, "0 to 0.3 eV": 0.55, "0 to 1.5 eV": 0.48}, "shares_at_the_fermi_level_percent": {"Ni 3d": 83, "Rh 4d": 12, "Ge 4p": 3, "the rest": 2}, "states_at_the_fermi_level_per_eV_per_atom_of_its_element": {"Ni 3d": 0.72, "Rh 4d": 0.5, "Ge 4s": 0.003, "Ge 4p": 0.064}}, "ground_state": {"method": "r²SCAN", "program": "our DFT code", "energy_above_hull_meV_per_atom": 37, "magnetic_order": "ferromagnetic"}, "notes_on_the_results": {"notes": ["Within 1.5 eV of the Fermi level the density of states, per eV and atom and averaged over about 0.1 eV, is highest (2.97) at −1.40 eV. It stays above half of that from −1.73 to −0.63 eV, which reaches beyond those 1.5 eV. Within 1.5 eV of the Fermi level it is lowest (0.37) at −0.15 eV.", "The remaining notes are on the crystal's structure and ground state.", "DFT often gives a metal weak moments that the real one lacks, so this one's may not be real."]}, "run_times": {"this_property": ["Our DFT code, r²SCAN single point with density of states (16 atoms, 280 k-points, 1,638-point k-mesh for the density of states, spin-polarised): 1.7 min on 16 vCPUs (AMD EPYC)."]}}